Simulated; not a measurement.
{"material": "amorphous SiO₂/largely crystalline HfO₂ with an oxide layer of 75% Al and 25% Ca", "family": "dipole layers between amorphous silica and largely crystalline hafnia", "design": {"dopant": "Ca", "codopant": "Al", "share": 75}, "added_cations_1e14_per_cm2": {"Al": 5.44, "Ca": 1.81}, "method": "Learned potentials made this structure. NEP89 quenched the two films, and PET-MAD relaxed them, and then, with every mass set to 25 u, melted the middle of the stack at 5000 K, held it at 3200 K for 4.5 ps, cooled it to 1400 K in 9 ps and then to 100 K, and relaxed it. r²SCAN at 500 eV (PAW, Γ point, dipole correction) then relaxed it for up to 12 steps, towards 0.12 eV/Å. Atoms tagged 0 stayed where the potentials put them, and those tagged 2 moved as one body. The undoped stacks' and crystalline oxides' values were calculated beforehand in the DFT code, with the same PAW files. A threshold shift is the vacuum step of a blank, which is the same stack with a layer of HfO₂, less this stack's.", "check_against_measurements": "This method missed its check: for six elements, differences between mean shifts were 0.32 V off, where 0.25 was allowed and predicting no change gives 0.44. That supports a large change's direction, and not its size. The other quantities are unchecked. Measured with Al alone, in other stacks: +40 mV for each 10¹⁴/cm² (Suarez-Segovia et al., IEEE Electron Device Letters), and +0.12 V for 0.56 nm of its oxide (Zheng et al., IEEE Transactions on Electron Devices, 2022). No measured shift was compared for Ca.", "limits": "There is no silicon channel, gate metal or fixed charge, and the layer was put at the interface by hand. The potentials have no explicit long-range electrostatics. PET-MAD's energies favour large dipoles more than r²SCAN's do, so it probably exaggerates differences between layers. The slab's free faces can set its gap. The melt's height is fixed by an assumed volume for each oxide, which the added thickness mostly repeats.", "note": "This is one small glass. Its step scatters from glass to glass by 0.6 to 1.2 V, depending on the layer, so only the mean of many is a prediction. A state's shares are as the DFT code divides it among the atoms, and another division would give other shares.", "zero_of_the_shifts": "The blank only adds HfO₂ to HfO₂, which should shift nothing, yet its vacuum step lies 0.26 ± 0.05 V from that of the stack with no layer, for an unknown cause. So the zero of these shifts is unsure by about that much, and those from the blank were mostly more negative than the measured ones. This layer's mean shift is negative from the blank and positive from the stack with no layer, so the calculation doesn't show which way it moves a threshold.", "threshold_shift_of_all_cells_V": {"mean": -0.211, "standard_error": 0.076, "cells": 126, "mean_from_the_stack_with_no_layer": 0.06}, "r2SCAN": {"vacuum_step_hafnia_less_silica_eV": -0.762, "slab_gap_eV": 3.869, "highest_filled_state_shares": {"O": 0.95, "Si": 0.0, "Hf": 0.05, "Ca": 0.0, "Al": 0.0}, "lowest_empty_state_shares": {"O": 0.43, "Si": 0.0, "Hf": 0.57, "Ca": 0.0, "Al": 0.0}, "threshold_shift_V": -0.34, "largest_force_left_eV_per_angstrom": 0.102, "dopants": {"Al": {"effective_coordination_number": 4.06, "oxygen_bond_angstrom": 1.778, "share_of_its_oxygens_on_Si": 0.42, "share_of_its_oxygens_on_Hf": 0.53}, "Ca": {"effective_coordination_number": 4.89, "oxygen_bond_angstrom": 2.348, "share_of_its_oxygens_on_Si": 0.2, "share_of_its_oxygens_on_Hf": 0.8}}, "Si_O_Si_bridges": 43, "oxygens_on_one_Si": 10, "O_O_bonds": 0}, "structure_from_the_learned_potentials": {"cell_angstrom": [10.5, 10.5, 28.0], "elements": "O Si O Si O O Si Si O Si O Si O O O O Si O O O O Si Si O O O Si O O O O O Si O O O O Si O O O O Si O O Si Si Si O O O Si O O Si O O O O O O Si Si O O O O O Si Si Si Si O O O O O Hf O Hf O Hf O O O O Hf O O O Hf O O O Hf Hf O O O O O Hf O O O Hf O O O O O Hf Hf Hf Hf Hf Hf O O Hf O O O O Hf Hf O Hf O O Hf O Hf O O O O Hf Hf Hf O O O O O O Ca Al O O O Al O O Al O Al Al O O O Ca Al", "tags": "1100011110000011101010000110011010101000100101000000110010011111111111001212111211112212122112111112212212221221121221222122121222221111221212111111111111111111111", "positions_angstrom": [[8.661, 6.247, 11.858], [7.404, 3.747, 10.405], [5.775, 4.204, 5.299], [0.482, 7.724, 5.942], [7.397, 4.171, 7.309], [2.75, 3.607, 9.708], [5.978, 9.902, 10.786], [3.077, 8.617, 13.932], [6.475, 3.94, 11.718], [7.151, 4.893, 5.862], [1.87, 5.605, 8.178], [2.647, 4.184, 8.188], [4.549, 8.046, 6.2], [10.038, 4.964, 7.174], [6.842, 2.634, 9.384], [7.398, 5.153, 9.619], [6.453, 6.448, 9.56], [0.224, 9.252, 5.398], [7.488, 7.711, 9.543], [6.677, 8.81, 7.313], [7.118, 9.544, 11.901], [1.114, 0.074, 5.851], [10.056, 5.0, 5.543], [2.691, 8.866, 8.103], [0.391, 0.531, 7.219], [2.491, 4.79, 11.961], [2.235, 3.279, 11.204], [0.072, 7.45, 7.518], [1.223, 1.496, 5.069], [10.234, 6.268, 9.707], [0.724, 2.738, 11.286], [8.544, 4.627, 5.038], [3.26, 8.869, 9.648], [0.797, 4.043, 5.062], [3.038, 2.035, 11.908], [3.434, 2.932, 5.354], [6.888, 10.307, 9.5], [5.918, 7.465, 6.831], [4.088, 4.281, 7.453], [10.306, 6.548, 5.06], [6.994, 5.818, 13.595], [8.363, 1.619, 7.404], [0.286, 5.98, 8.198], [8.851, 3.279, 10.881], [2.669, 10.062, 5.904], [8.743, 9.789, 12.155], [9.507, 0.617, 8.026], [7.537, 9.067, 8.659], [5.611, 6.534, 8.124], [2.092, 7.518, 5.89], [8.942, 9.605, 8.131], [4.738, 3.371, 6.256], [9.282, 0.8, 11.75], [9.984, 1.352, 9.381], [7.131, 2.637, 7.794], [1.788, 3.089, 7.316], [9.499, 8.688, 11.174], [5.706, 2.26, 7.027], [6.842, 6.506, 5.894], [9.091, 9.768, 13.72], [4.885, 8.869, 10.045], [9.836, 2.003, 10.83], [6.03, 5.372, 12.317], [5.677, 6.356, 11.05], [4.837, 5.06, 13.394], [2.694, 7.498, 10.23], [5.013, 0.461, 11.538], [2.736, 10.248, 10.396], [3.402, 0.446, 11.72], [9.817, 7.063, 11.11], [1.808, 2.898, 5.678], [3.081, 8.616, 6.538], [7.003, 3.448, 15.098], [2.046, 8.957, 22.958], [5.759, 5.706, 18.968], [5.546, 8.955, 22.954], [3.461, 7.194, 17.785], [0.306, 3.532, 18.503], [9.569, 4.373, 14.14], [3.797, 2.558, 22.52], [4.787, 4.378, 15.935], [3.626, 0.998, 18.805], [1.632, 2.098, 18.792], [9.316, 6.824, 14.933], [3.799, 4.027, 21.129], [7.298, 4.026, 21.138], [5.582, 2.56, 16.412], [2.055, 6.514, 22.902], [6.974, 5.991, 16.288], [0.296, 4.03, 21.141], [7.296, 2.553, 22.524], [9.158, 4.271, 16.74], [5.587, 0.37, 19.274], [9.046, 6.513, 22.909], [5.02, 7.516, 18.828], [0.084, 6.742, 18.826], [8.734, 6.963, 17.994], [4.422, 8.613, 14.778], [1.543, 5.189, 19.194], [2.05, 3.706, 22.95], [7.3, 1.301, 20.938], [5.352, 9.795, 16.11], [3.804, 6.555, 20.944], [0.288, 1.304, 20.943], [6.22, 8.351, 17.532], [5.549, 5.144, 21.426], [0.294, 9.276, 21.144], [7.299, 6.554, 20.947], [0.606, 8.619, 18.556], [3.795, 9.275, 21.137], [9.044, 3.704, 22.958], [0.314, 0.357, 18.626], [0.314, 5.328, 15.637], [3.798, 7.806, 22.53], [2.038, 8.658, 17.095], [0.296, 7.809, 22.537], [9.046, 5.145, 21.434], [2.127, 10.279, 19.432], [5.547, 1.261, 22.89], [7.296, 7.806, 22.534], [3.795, 1.3, 20.938], [8.908, 10.326, 19.331], [7.298, 9.273, 21.14], [5.548, 6.511, 22.903], [8.126, 7.866, 16.27], [0.295, 2.557, 22.528], [4.138, 2.603, 17.808], [5.547, 10.389, 21.421], [0.298, 6.556, 20.952], [9.044, 8.957, 22.962], [2.045, 10.393, 21.427], [5.544, 3.703, 22.95], [7.609, 5.074, 18.01], [3.08, 7.185, 13.022], [6.918, 3.128, 18.078], [9.27, 4.942, 19.3], [2.044, 1.265, 22.894], [9.044, 10.393, 21.428], [7.531, 1.211, 18.731], [2.049, 5.146, 21.428], [9.477, 1.998, 18.343], [9.042, 1.262, 22.901], [9.16, 1.562, 15.136], [3.796, 9.813, 17.505], [1.24, 0.039, 16.876], [2.906, 9.979, 12.974], [3.171, 4.807, 17.434], [6.14, 5.032, 15.036], [7.033, 9.227, 15.148], [1.151, 3.902, 16.778], [1.849, 8.666, 14.993], [8.253, 0.049, 15.371], [0.923, 6.73, 16.952], [0.581, 6.868, 12.09], [3.17, 5.412, 13.564], [9.261, 9.51, 16.414], [8.74, 3.236, 15.276], [2.16, 6.636, 11.558], [4.798, 1.062, 15.416], [2.084, 5.272, 14.811], [6.997, 0.757, 16.786], [0.474, 0.062, 14.8], [8.787, 5.86, 13.543]]}, "structure_after_r2SCAN": {"cell_angstrom": [10.5, 10.5, 28.0], "elements": "O Si O Si O O Si Si O Si O Si O O O O Si O O O O Si Si O O O Si O O O O O Si O O O O Si O O O O Si O O Si Si Si O O O Si O O Si O O O O O O Si Si O O O O O Si Si Si Si O O O O O Hf O Hf O Hf O O O O Hf O O O Hf O O O Hf Hf O O O O O Hf O O O Hf O O O O O Hf Hf Hf Hf Hf Hf O O Hf O O O O Hf Hf O Hf O O Hf O Hf O O O O Hf Hf Hf O O O O O O Ca Al O O O Al O O Al O Al Al O O O Ca Al", "tags": "1100011110000011101010000110011010101000100101000000110010011111111111001212111211112212122112111112212212221221121221222122121222221111221212111111111111111111111", "positions_angstrom": [[8.604, 6.183, 11.831], [7.358, 3.712, 10.4], [5.775, 4.204, 5.299], [0.482, 7.724, 5.942], [7.397, 4.171, 7.309], [2.72, 3.544, 9.684], [5.926, 9.847, 10.774], [2.991, 8.455, 13.881], [6.342, 3.867, 11.642], [7.151, 4.893, 5.862], [1.87, 5.605, 8.178], [2.647, 4.184, 8.188], [4.549, 8.046, 6.2], [10.038, 4.964, 7.174], [6.824, 2.6, 9.367], [7.378, 5.12, 9.618], [6.447, 6.429, 9.558], [0.224, 9.252, 5.398], [7.487, 7.687, 9.516], [6.677, 8.81, 7.313], [7.062, 9.456, 11.868], [1.114, 0.074, 5.851], [10.056, 5.0, 5.543], [2.691, 8.866, 8.103], [0.391, 0.531, 7.219], [2.403, 4.698, 11.905], [2.183, 3.189, 11.172], [0.072, 7.45, 7.518], [1.223, 1.496, 5.069], [10.195, 6.216, 9.69], [0.668, 2.664, 11.276], [8.544, 4.627, 5.038], [3.222, 8.814, 9.653], [0.797, 4.043, 5.062], [2.974, 1.944, 11.886], [3.434, 2.932, 5.354], [6.85, 10.282, 9.502], [5.918, 7.465, 6.831], [4.088, 4.281, 7.453], [10.306, 6.548, 5.06], [6.905, 5.639, 13.547], [8.363, 1.619, 7.404], [0.286, 5.98, 8.198], [8.782, 3.217, 10.919], [2.669, 10.062, 5.904], [8.682, 9.691, 12.123], [9.507, 0.617, 8.026], [7.537, 9.067, 8.659], [5.611, 6.534, 8.124], [2.092, 7.518, 5.89], [8.942, 9.605, 8.131], [4.738, 3.371, 6.256], [9.222, 0.717, 11.749], [9.952, 1.326, 9.394], [7.131, 2.637, 7.794], [1.788, 3.089, 7.316], [9.446, 8.627, 11.116], [5.706, 2.26, 7.027], [6.842, 6.506, 5.894], [9.008, 9.586, 13.677], [4.847, 8.821, 10.025], [9.77, 1.942, 10.854], [5.924, 5.294, 12.27], [5.635, 6.318, 11.021], [4.725, 4.958, 13.33], [2.66, 7.432, 10.212], [4.963, 0.396, 11.537], [2.683, 10.179, 10.398], [3.352, 0.354, 11.729], [9.762, 7.006, 11.097], [1.808, 2.898, 5.678], [3.081, 8.616, 6.538], [6.831, 3.195, 14.962], [1.872, 8.596, 22.835], [5.586, 5.396, 18.841], [5.373, 8.594, 22.831], [3.308, 6.891, 17.698], [0.173, 3.187, 18.437], [9.422, 4.132, 14.02], [3.623, 2.197, 22.397], [4.617, 4.099, 15.805], [3.445, 0.681, 18.68], [1.496, 1.772, 18.72], [9.203, 6.572, 14.904], [3.626, 3.666, 21.006], [7.125, 3.665, 21.015], [5.423, 2.294, 16.302], [1.881, 6.153, 22.779], [6.81, 5.722, 16.209], [0.122, 3.669, 21.018], [7.122, 2.192, 22.401], [8.981, 4.002, 16.607], [5.419, 0.044, 19.14], [8.872, 6.152, 22.786], [4.859, 7.208, 18.748], [-0.063, 6.419, 18.729], [8.584, 6.658, 17.933], [4.332, 8.361, 14.717], [1.397, 4.849, 19.096], [1.876, 3.345, 22.827], [7.127, 0.94, 20.815], [5.249, 9.531, 16.064], [3.631, 6.194, 20.82], [0.115, 0.943, 20.82], [6.081, 8.053, 17.47], [5.375, 4.783, 21.303], [0.12, 8.915, 21.021], [7.126, 6.193, 20.824], [0.433, 8.297, 18.445], [3.621, 8.914, 21.014], [8.871, 3.344, 22.835], [0.13, 0.016, 18.534], [0.167, 5.03, 15.565], [3.624, 7.445, 22.407], [1.891, 8.36, 17.013], [0.122, 7.448, 22.414], [8.873, 4.784, 21.31], [1.967, 9.929, 19.309], [5.374, 0.9, 22.767], [7.123, 7.445, 22.411], [3.622, 0.939, 20.815], [8.715, 9.994, 19.214], [7.125, 8.912, 21.016], [5.374, 6.15, 22.78], [7.983, 7.596, 16.236], [0.121, 2.196, 22.405], [3.998, 2.296, 17.71], [5.374, 10.028, 21.298], [0.125, 6.195, 20.829], [8.871, 8.596, 22.839], [1.871, 10.032, 21.304], [5.37, 3.342, 22.827], [7.459, 4.772, 17.912], [2.989, 7.035, 12.979], [6.765, 2.829, 17.956], [9.115, 4.6, 19.188], [1.871, 0.904, 22.771], [8.871, 10.032, 21.304], [7.363, 0.906, 18.636], [1.876, 4.785, 21.305], [9.317, 1.683, 18.258], [8.869, 0.901, 22.778], [8.997, 1.321, 15.076], [3.645, 9.493, 17.388], [1.122, -0.242, 16.816], [2.867, 9.844, 12.951], [3.02, 4.502, 17.343], [5.986, 4.788, 14.945], [6.924, 8.939, 15.071], [0.985, 3.59, 16.698], [1.742, 8.464, 14.91], [8.129, -0.218, 15.311], [0.797, 6.414, 16.866], [0.531, 6.821, 12.059], [3.055, 5.279, 13.535], [9.13, 9.253, 16.369], [8.564, 2.993, 15.148], [2.092, 6.533, 11.507], [4.654, 0.775, 15.332], [1.927, 5.019, 14.718], [6.858, 0.466, 16.681], [0.361, -0.128, 14.771], [8.684, 5.666, 13.485]]}, "run_times": ["melt and quench of 2 cells with the learned potential PET-MAD, 64 runs (163 atoms): 1,989 to 5,285 s each on 4 vCPUs (AMD EPYC, Intel Xeon).", "r²SCAN relaxation, 127 runs (163 atoms): 100 to 832 s each on 16 vCPUs (AMD EPYC, Intel Xeon).", "HSE06 single point, 4 runs (163 atoms): 403 to 799 s each on 16 vCPUs (AMD EPYC, Intel Xeon)."]}